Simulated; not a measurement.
{"formula": "Ba2CoSi2O7", "space_group": "C2/c", "property": "surface energy and band edges", "of": {"face": "(0 1 0)", "termination": "2 Ba, with 2 O at 0.98 Å beneath it as cut"}, "method": {"name": "r²SCAN+U (U = 2.3 eV on Co) on a slab, with HSE06 for the band edges that are marked so", "program": "dft", "known_error": "Magnets with a gap are untested, and on ten faces of other crystals ionisation energies were on average 0.8 eV too low in r²SCAN and 0.4 eV off in HSE06, and up to 1.7 and 1.1 too low. No slab in those tests had a U."}, "notes": ["The slab was started in the crystal's magnetic order, and no other was tried at the face.", "The band edges are the crystal's own, and leave out the face's states in the gap.", "The moments are sizes, for each element's outermost atoms, however deep those lie. Each is within a sphere whose radius is about 0.4 of its atom's shortest bond, so a change in that bond at the face changes the value by that alone.", "The cut breaks 17.9 Ba–O (2.70 to 2.81 Å) bonds per nm², for the two new faces together.", "In the slab's middle, the orbitals that have a U started from the crystal's own filling. Near its faces they went on from a thinner slab's, which had started from that too. The free atoms were slightly shaken. The outer ions' other fillings weren't searched, and one may lie lower.", "The slab is bare and stoichiometric. A learned potential (PET-OMat) chose its cut and starting positions, from which r²SCAN+U relaxed it, with its middle held. A reconstruction may have been missed.", "The remaining notes are on the crystal's structure and ground state.", "In our tests on oxides, the gap in r²SCAN with a U missed measured ones by 0.5 eV on average, and was about as often too wide as too narrow.", "r²SCAN+U can choose the wrong magnetic order, or give one to a crystal that really has none."], "caution": "Some of these results are doubtful; see the notes after them.", "structure": {"cell": {"a": 8.469, "b": 10.742, "c": 8.485, "beta": 111.44}, "sites": [["Ba", "8f", 0.2265, 0.0419, 0.4737], ["Co", "4e", 0, 0.7423, 0.25], ["Si", "8f", 0.1135, 0.2823, 0.1378], ["O", "4e", 0, 0.3332, 0.25], ["O", "8f", 0.0272, 0.353, 0.9565], ["O", "8f", 0.1099, 0.1329, 0.1321], ["O", "8f", 0.2001, 0.1563, 0.7637]], "relaxed_in": "r²SCAN+U (U = 2.3 eV on Co)", "starting_structure": "a measured one from the Crystallography Open Database", "slab": {"atoms": 72, "thickness_A": 16.1, "surface_cell": {"a": 8.47, "b": 8.49, "gamma": 111.4}}}, "values": {"surface_energy_J_per_m2": 0.84, "ionisation_energy_eV": 2.98, "electron_affinity_eV": -0.96, "ionisation_energy_hse06_eV": 3.47, "electron_affinity_hse06_eV": -1.27, "filled_surface_states_above_valence_top_eV": 0.14, "tensile_surface_stress_averaged_over_directions_N_per_m": 0.0, "outer_atoms_move_out_from_slab_middle_A": {"Ba": -0.36}, "moment_within_spheres_of_topmost_atoms_μB": {"Co": 2.52}, "their_moment_within_spheres_in_the_crystal_μB": {"Co": 2.52}}, "ground_state": {"method": "r²SCAN+U", "program": "dft", "energy_above_hull_meV_per_atom": 0, "magnetic_order": "antiferromagnetic"}, "notes_on_the_results": {"notes": ["The slab's lowest empty level lies 1.3 eV below the crystal's conduction band. It isn't counted as a state of the face, since it is bound by under 0.7 eV, if at all, and so probably spreads into the vacuum.", "In HSE06 the crystal and the slab may have their open shells in different states, so its band edges are less sure."]}, "run_times": {"this_property": ["The learned potential PET-OMat, first guess at the structure, which DFT may not use (24 atoms): 8 s on 4 vCPUs (Intel Xeon).", "The learned potential PET-OMat, screening and relaxations of candidate slabs, 4 runs: from 2.6 min (at most 96 atoms, 1 face) to 12 min (at most 96 atoms, 12 faces) on 16 vCPUs, summing to 21 min.", "r²SCAN+U relaxation in a fixed cell, 11 runs (spin-polarised): from 37 s (24 atoms, 36 k-points, 5 steps) to 22 min (144 atoms, 4 k-points, cell with vacuum, 31 steps) on 16 vCPUs (AMD EPYC), summing to 39 min.", "r²SCAN+U single point, 13 runs (spin-polarised): from 19 s (24 atoms, 36 k-points) to 3.3 min (144 atoms, 6 k-points, cell with vacuum) on 16 vCPUs (AMD EPYC), summing to 13 min.", "r²SCAN+U single point with band energies, 3 runs (spin-polarised, cell with vacuum): from 2.9 min (72 atoms, 9 k-points, bands at 20 k-points) to 11 min (144 atoms, 6 k-points, bands at 17 k-points) on 16 vCPUs (AMD EPYC), summing to 17 min.", "r²SCAN+U single point with band energies, 2 runs (24 atoms, bands at 1 k-point, spin-polarised): 35 s (18 k-points) and 42 s (3×3×3 k-mesh) on 4 vCPUs (AMD EPYC).", "HSE06 single point with band energies (24 atoms, 18 k-points, bands at 2 k-points, spin-polarised): 69 s on 16 vCPUs (AMD EPYC).", "HSE06 single point, 2 runs (48 atoms, 4 k-points, spin-polarised, cell with vacuum): 34 to 63 min each on 16 vCPUs (AMD EPYC).", "Together these used 50 vCPU-hours.", "These runs were for 4 cuts of its faces together."]}}